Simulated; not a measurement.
{"formula": "MnV2Se4", "space_group": "C2/m", "property": "band gap", "method": {"name": "HSE06, without phonons or spin–orbit coupling", "program": "dft", "known_error": "In our tests on 44 magnetic insulators of 3d metals, HSE06 missed the measured gap, mostly an edge of absorption, by 0.7 eV on average, and was usually too wide."}, "notes": ["Whether the gap is direct is judged in the zone of the magnetic cell, which is twice as large as the crystal's primitive cell and folds its bands.", "HSE06 can open a false gap in a magnetic chalcogenide, pnictide or intermetallic compound of V, Cr, Fe, Co or Ni that is really a metal, or make a real gap far too wide: in one of our tests three times the measured one.", "The remaining notes are on the crystal's structure and ground state.", "r²SCAN can choose the wrong magnetic order, or give one to a crystal that really has none."], "caution": "Some of these results are doubtful; see the notes after them.", "values": {"band_gap_eV": 1.17, "gap_type": "indirect", "least_direct_gap_eV": 1.2}, "structure": {"cell": {"a": 13.545, "b": 3.687, "c": 6.245, "beta": 115.35}, "sites": [["Mn", "2a", 0, 0, 0], ["V", "4i", 0.2548, 0, 0.2949], ["Se", "4i", 0.1199, 0, 0.4633], ["Se", "4i", 0.3588, 0, 0.0167]], "relaxed_in": "r²SCAN", "starting_structure": "a calculated one from the Open Quantum Materials Database"}, "ground_state": {"method": "r²SCAN", "program": "dft", "energy_above_hull_meV_per_atom": 1, "band_gap_eV": 0.53, "magnetic_order": "antiferromagnetic"}, "notes_on_the_results": {"notes": ["HSE06's state is the lower of two that were found with the d or f orbitals filled differently, by 5 meV per atom.", "The remaining notes are on the crystal's structure and ground state.", "In its magnetic order, a distortion shifts atoms by up to 0.02 Å, which is averaged out in the structure that is given."]}, "run_times": {"this_property": ["HSE06 single point with band energies (14 atoms, 30 k-points, bands at 12 k-points, spin-polarised): 2.4 min on 16 vCPUs (AMD EPYC).", "PBEsol+U single point, 6 runs (14 atoms, 8 k-points, spin-polarised): 8 to 19 s each on 4 vCPUs (AMD EPYC), summing to 82 s.", "PBEsol+U search for the lowest filling of the orbitals (14 atoms, 8 k-points, spin-polarised, light settings): 3.6 min on 4 vCPUs (AMD EPYC).", "HSE06 single point with band energies (14 atoms, 30 k-points, bands at 12 k-points, spin-polarised): 13 min on 16 vCPUs (AMD EPYC).", "Together these used 4.5 vCPU-hours."]}}